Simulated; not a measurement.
{"formula": "GeSb2Te4", "space_group": "Pbam", "property": "infrared spectrum", "method": {"name": "r²SCAN+rVV10, from the harmonic vibrations at Γ and the Born charges, with the response to a field in r²SCAN", "program": "dft", "known_error": "In our tests of r²SCAN on 200 measured infrared and Raman lines of 41 crystals, half of the frequencies were within 1.6% and nine in ten within 7%, soft ones worst, but no intensity was compared with a measurement."}, "notes": ["By symmetry, the optical modes are 6Ag + 6B1g + 3B2g + 3B3g, seen in Raman spectra alone; 3B1u + 7B2u + 7B3u, seen in infrared spectra alone; and 4Au, seen in neither.", "Only a few kinds of bond are examined in naming a mode's motion, so it may also stretch others.", "The lines are at their harmonic, transverse frequencies. Stability away from Γ wasn't calculated. Intensities are areas, averaged over directions and for a mole of the formula as it's written. A relative one has the largest as 100, and is null where symmetry forbids the line. Brackets give the direction of the field that is absorbed. Only the main shares of the kinetic energy are given.", "The values leave out spin–orbit coupling.", "The remaining notes are on the crystal's structure and ground state.", "Without spin–orbit coupling, a narrow gap in r²SCAN+rVV10 of a compound of Sb, Te, Hg or Tl can be too wide as well as too narrow."], "caution": "Some of these results are doubtful; see the notes after them.", "structure": {"cell": {"a": 8.022, "b": 14.026, "c": 4.152}, "sites": [["Ge", "2a", 0, 0, 0], ["Sb", "4h", 0.1686, 0.3593, 0.5], ["Te", "4g", 0.1021, 0.8003, 0], ["Te", "4h", 0.2444, 0.0512, 0.5]], "relaxed_in": "r²SCAN+rVV10", "starting_structure": "a calculated one from the Alexandria database"}, "values": {"infrared_active_lines": 17, "strongest_line_cm-1": null}, "ground_state": {"method": "r²SCAN+rVV10", "program": "dft", "energy_above_hull_meV_per_atom": 83, "magnetic_order": "none"}, "notes_on_the_results": {"notes": ["In r²SCAN+rVV10 the gap is only 0.14 eV, under the 0.3 eV that we ask of an infrared spectrum. So the spectrum's numbers are only as calculated, and none but the number of lines counts as a value.", "The second strongest line, at 97 cm⁻¹, is 92% as strong as the strongest, so a small error could make them change places.", "The Born charges, as means over directions and each element's atoms, are 2.94 for Ge, 2.41 for Sb and −1.94 for Te. A line's dipole needn't follow from the mean Born charges, since their principal values run from 1.90 to 4.20 for Ge, from 1.33 to 3.54 for Sb and from −3.15 to −1.27 for Te.", "The remaining notes are on the crystal's structure and ground state.", "Another structure of this formula, one from Alexandria in space group R-3m, whose strongest bonds, judged by their lengths, form layers, lies 75 meV per atom below the crystal."]}, "run_times": {"this_property": ["r²SCAN+rVV10 finite-difference Γ-point phonons with their ground state (14 atoms, 84 k-points): 2.9 min on 16 vCPUs (AMD EPYC).", "r²SCAN DFPT permittivity and Born charges with their ground state (14 atoms, 84 k-points, further k-points of its own for the field's response): 2.1 min on 16 vCPUs (AMD EPYC).", "Together these used 79 vCPU-minutes."]}}